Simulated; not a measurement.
{"formula": "KAgBeCl4", "space_group": "P2_1/m", "property": "orbital make-up of the electronic states", "method": {"name": "r²SCAN+rVV10, with Löwdin's projections of the states", "program": "our DFT code", "known_error": "In our tests on 61 crystals, our DFT code and VASP agreed within 0.05 eV on a centre and 1 point on a share nine times in ten, but another choice of orbitals often changes a share by 10 to 60% of itself, and typically moves a centre by 0.1 eV, or by 0.3 for an early metal's d and 0.7 for a metal's p."}, "notes": ["Our DFT code projects the states on free atoms' orbitals, made orthogonal by Löwdin's method, and our own script averages over energy, so counts and shares are approximate.", "A shell's centre is the mean energy of the middle 80% of its filled states, over all its element's atoms, and its marks are the means around their 10% and 90% points. Its count includes its share of the bonds, so a formally empty shell has one too.", "Energies are from the valence-band top, and states are counted down to −12 eV, or −17 for K 3p and Cl 3p. A shell may have gaps between its marks, so its centre is a mean and needn't be a level. Weight in a distant band can pull a mark far out, and the centre too.", "The shares of the highest filled and the lowest empty state are means over any states that are degenerate with them. Those within 0.3 eV can differ, since a flatter band nearby can outweigh that state.", "The remaining notes are on the crystal's structure and ground state.", "r²SCAN+rVV10 puts Cu's and Ag's filled d levels too high, so such a compound's gap is typically 1 to 2 eV too narrow, and can close."], "caution": "Some of these results are doubtful; see the notes after them.", "values": {"filled_shells": {"K 3p": {"electrons_per_atom": 6.0, "centre_eV": -12.2, "lower_mark_eV": -12.2, "upper_mark_eV": -12.2}, "Ag 4d": {"electrons_per_atom": 9.9, "centre_eV": -1.27, "lower_mark_eV": -2.8, "upper_mark_eV": -0.2}, "Cl 3p": {"electrons_per_atom": 5.5, "centre_eV": -2.4, "lower_mark_eV": -4.1, "upper_mark_eV": -0.6}}, "shares_within_0.3_eV_of_the_valence_band_top_percent": {"Ag 4d": 51, "Cl 3p": 48, "the rest": 2}, "shares_within_0.3_eV_of_the_conduction_band_bottom_percent": {"Cl 3p": 8, "the rest": 92}, "shares_of_the_highest_filled_state_percent": {"Ag 4d": 50, "Cl 3p": 48, "the rest": 1}, "shares_of_the_lowest_empty_state_percent": {"Cl 3p": 5, "the rest": 95}}, "structure": {"cell": {"a": 6.2, "b": 6.68, "c": 8.131, "beta": 107.78}, "sites": [["K", "2e", 0.2282, 0.25, 0.429], ["Ag", "2e", 0.2806, 0.25, 0.9534], ["Be", "2e", 0.7089, 0.25, 0.8144], ["Cl", "2e", 0.8878, 0.25, 0.6428], ["Cl", "2e", 0.9157, 0.25, 0.0579], ["Cl", "4f", 0.502, 0.5088, 0.2286]], "relaxed_in": "r²SCAN+rVV10", "starting_structure": "a calculated one from the Alexandria database"}, "ground_state": {"method": "r²SCAN+rVV10", "program": "our DFT code", "energy_above_hull_meV_per_atom": 12, "magnetic_order": "none"}, "notes_on_the_results": {"notes": ["The highest energy at which K 3p holds most of the states is −12.14 eV, and the next band begins 7.20 eV above that.", "The rest of the states lies in shells that aren't named, such as most elements' outer s, or in no orbital, as between the atoms. At the conduction-band bottom it is so large that the named shells are a poor description. Most metals' empty p shells aren't projected on, so their neighbours' counts and shares take in part of that weight."]}, "run_times": {"this_property": ["Our DFT code, r²SCAN+rVV10 single point with density of states (14 atoms, 80 k-points, 630-point k-mesh for the density of states): 19 s on 16 vCPUs (AMD EPYC)."]}}